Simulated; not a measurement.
{"material": "amorphous Ge₁₂Te₈₈", "family": "selector and phase-change alloys", "design": {"base": "Te", "second": "Ge", "second_percent": 12, "third": null, "third_percent": 0, "fourth": null, "fourth_percent": 0}, "nominal_atomic_percent": {"Ge": 12.0, "Te": 88.0}, "method": "One cell of this glass, which learned potentials quenched from the melt and DFT then relaxed. One cell's values scatter about the glass's. The melts were cooled under a load, which was chosen to bring six trial glasses near their measured densities. So fast a quench leaves more disorder than a real glass has, and the composition may really crystallise or unmix. VASP then calculated the cells in r²SCAN+rVV10 at one k-point, without spin. A cell counts as relaxed if no force is over 0.15 eV/Å. A learned potential proposes how the ions follow a strain or a field, and directions in which it slides are pinned. That can leave one cell's modulus a fifth too high. The moduli are Voigt's averages, an upper bound. Neighbours are counted within 0.4 Å of the sum of their covalent radii but not across four-membered rings, and their means are over the atoms. The mean bond length averages each kind of bond's median. The formation energy is from the elements' crystals and molecules, whose runs had their own cutoff and k-meshes, with no correction. The electrons' responses are plain r²SCAN's. The spectrum is of independent electrons on a finer mesh, with the empty bands raised by HSE06's shift. Tauc's line is fitted where α is 100,000 to 400,000 per cm. The index is at 1550 nm, from that spectrum alone. The index leaves out the defects' absorption, below the Tauc gap or under 0.25 eV in r²SCAN. A nearly gapless cell's index can be a fifth from the others'.", "check_against_measurements": {"summary": "Against measurements on chalcogenide films and glasses, this method's mean error, and its root-mean-square error in a change, were: density 3% low and 4% (32 cases, and 1 with no value); Young's modulus 14% low and 20% (32 cases); index 7% high and 11% (18 cases); dielectric constant κ 4% high and 24% (8 cases, and 2 with no value); Tauc gap 22% low and 29% (27 cases). Over amorphous materials of all sorts, they were 1% high and 2% for 50 bond lengths, and 1% high and 13% for 53 coordination numbers. Between like materials the Tauc gap did no better than predicting no change. There were too few cases to judge dielectric constant κ. No formation energy or thermal conductivity was compared.", "properties": {"density": {"bar": "met", "least_change_taken_as_resolved": "10%"}, "Young's modulus": {"bar": "missed, with an error in a change of 20%, against a bar of 13% and 44% for predicting no change", "least_change_taken_as_resolved": "22%"}, "refractive index": {"bar": "missed, with an error in a change of 11%, against a bar of 3.5% and 22% for predicting no change", "least_change_taken_as_resolved": "13%"}, "mean bond length": {"bar": "missed, with an error in a change of 2.7% among films, against a bar of 2% and 22% for predicting no change", "least_change_taken_as_resolved": "4%"}, "mean coordination number": {"bar": "missed, with an error in a change of 13% (15% among films), against a bar of 10% and 69% for predicting no change", "least_change_taken_as_resolved": "17%"}}, "failed": {"Tauc gap, between like materials": "an error in a change of 29%, against a bar of 9% and 24% for predicting no change"}}, "atoms_in_the_cell": {"Ge": 12, "Te": 88}, "density_g_per_cm3": 5.674, "youngs_modulus_gpa": 19.599, "mean_coordination": 2.4, "mean_bond_length_angstrom": 2.787, "formation_energy_ev_per_atom": 0.111, "bulk_modulus_gpa": 16.981, "shear_modulus_gpa": 7.494, "failures": [], "structure_from_the_learned_potential": {"cubic_cell_side_angstrom": 15.123, "positions_angstrom": {"Ge": [[7.713, 12.416, 12.732], [11.13, 7.61, 5.424], [13.698, 3.531, 8.653], [12.413, 10.096, 2.945], [12.891, 13.744, 4.728], [3.917, 5.518, 10.73], [5.245, 3.092, 8.049], [4.123, 10.266, 12.225], [2.266, 13.57, 13.468], [14.956, 12.716, 1.058], [1.413, 5.796, 10.32], [6.609, 12.895, 5.667]], "Te": [[5.106, 9.164, 9.945], [13.651, 6.903, 4.73], [4.483, 5.287, 4.962], [1.276, 14.615, 4.489], [1.366, 14.177, 9.824], [14.319, 3.425, 2.37], [13.545, 9.758, 10.541], [2.604, 8.298, 13.381], [4.646, 11.585, 6.887], [5.037, 9.696, 3.607], [2.469, 13.063, 0.915], [2.236, 7.332, 4.642], [8.752, 13.822, 8.964], [5.611, 13.93, 3.46], [14.97, 10.393, 2.32], [8.52, 11.152, 5.264], [7.87, 4.43, 8.394], [12.534, 12.838, 7.97], [11.609, 4.643, 7.633], [3.439, 15.096, 6.248], [9.728, 2.686, 0.097], [10.202, 15.093, 12.528], [7.271, 3.761, 11.922], [2.931, 2.242, 14.551], [13.285, 3.035, 11.232], [13.925, 14.734, 2.355], [6.38, 10.18, 13.779], [0.125, 4.915, 14.161], [3.815, 9.108, 1.098], [14.236, 6.065, 11.816], [0.561, 5.118, 7.922], [0.981, 0.737, 13.321], [13.504, 8.869, 14.75], [6.823, 11.649, 9.532], [4.685, 5.753, 7.71], [10.252, 2.674, 2.818], [12.497, 2.315, 14.631], [10.928, 11.81, 1.586], [13.974, 1.112, 7.695], [6.731, 2.44, 1.409], [6.1, 2.877, 5.053], [14.769, 9.583, 6.388], [12.659, 7.509, 8.99], [8.39, 8.745, 12.406], [2.361, 6.865, 1.887], [4.501, 2.981, 10.867], [3.714, 5.747, 13.34], [1.53, 1.757, 9.662], [9.819, 2.506, 9.115], [7.665, 15.02, 6.72], [8.232, 0.688, 3.085], [1.809, 3.461, 3.43], [7.392, 6.969, 2.809], [3.056, 11.44, 4.555], [8.445, 4.141, 5.667], [11.788, 14.754, 14.943], [9.952, 7.409, 9.773], [9.377, 9.658, 8.266], [11.464, 11.591, 10.487], [10.453, 5.667, 14.349], [10.056, 11.034, 13.213], [5.681, 0.55, 14.662], [1.045, 11.503, 12.477], [11.189, 7.69, 2.637], [1.433, 8.437, 10.02], [12.2, 0.42, 10.56], [4.4, 4.715, 1.649], [13.875, 6.399, 0.963], [13.074, 4.134, 4.842], [2.496, 2.425, 7.05], [7.494, 8.772, 6.368], [10.132, 4.352, 11.877], [10.328, 13.423, 3.809], [11.728, 7.75, 12.926], [7.921, 13.829, 15.089], [2.401, 0.971, 2.23], [7.789, 1.118, 10.619], [0.006, 12.135, 7.669], [6.408, 6.13, 0.324], [4.663, 13.711, 12.452], [13.884, 12.752, 13.744], [4.261, 13.15, 9.631], [6.579, 6.948, 10.814], [11.908, 10.234, 5.524], [12.037, 1.061, 5.629], [6.468, 11.93, 1.714], [8.861, 9.065, 1.799], [2.241, 8.923, 7.402]]}}, "structure_relaxed_by_dft": {"cubic_cell_side_angstrom": 15.243, "positions_angstrom": {"Ge": [[7.882, 12.446, 12.973], [11.23, 7.387, 5.1], [13.837, 3.518, 8.685], [12.387, 10.188, 2.966], [12.823, 13.799, 4.785], [4.05, 5.723, 10.851], [5.221, 3.377, 8.041], [4.2, 10.38, 12.528], [2.252, 13.529, 13.679], [14.998, 12.758, 1.095], [1.519, 5.924, 10.358], [6.759, 13.018, 5.675]], "Te": [[5.204, 9.31, 10.253], [13.846, 6.757, 4.578], [5.041, 6.145, 5.129], [1.25, 14.746, 4.484], [1.578, 14.085, 9.672], [14.848, 3.417, 2.34], [13.547, 9.996, 10.568], [2.593, 8.406, 13.682], [5.029, 11.594, 7.139], [5.218, 9.599, 3.717], [2.413, 12.95, 0.999], [2.312, 6.835, 4.569], [8.824, 14.038, 8.979], [5.404, 13.995, 3.599], [14.962, 10.49, 2.491], [8.847, 11.42, 5.289], [7.961, 4.603, 8.39], [12.269, 12.898, 7.862], [11.838, 4.651, 7.469], [3.497, 15.103, 6.219], [9.874, 2.667, 0.232], [10.265, 0.089, 12.645], [7.354, 3.866, 12.002], [3.021, 2.197, 14.443], [13.413, 3.139, 11.26], [14.005, 14.77, 2.439], [6.522, 10.204, 14.013], [15.209, 4.666, 14.267], [3.967, 9.204, 1.23], [14.554, 6.126, 11.967], [0.651, 5.019, 8.01], [0.966, 0.563, 13.482], [13.758, 8.775, 14.974], [7.165, 11.771, 9.709], [4.563, 6.057, 7.907], [10.08, 2.747, 3.023], [12.59, 2.262, 14.895], [10.874, 11.903, 1.623], [14.014, 0.992, 7.845], [6.601, 2.606, 1.165], [5.875, 3.362, 4.801], [14.812, 9.489, 6.457], [12.721, 7.831, 8.937], [8.544, 8.782, 12.605], [2.33, 7.0, 1.833], [4.568, 3.173, 10.773], [3.605, 5.818, 13.439], [1.555, 1.561, 9.683], [9.884, 2.601, 9.035], [7.362, 15.232, 6.938], [7.763, 1.101, 3.257], [2.178, 3.307, 3.452], [7.643, 6.653, 2.428], [3.239, 11.081, 4.978], [8.211, 4.583, 5.627], [11.863, 14.764, 15.04], [10.158, 7.424, 9.957], [9.355, 9.72, 8.424], [11.473, 11.838, 10.55], [10.884, 5.583, 14.481], [10.225, 11.058, 13.386], [5.583, 0.592, 14.498], [1.019, 11.468, 12.716], [11.204, 7.847, 2.343], [1.293, 8.564, 10.142], [12.187, 0.579, 10.516], [4.444, 4.716, 1.487], [14.193, 6.246, 1.175], [13.258, 3.986, 4.856], [2.544, 2.316, 7.07], [7.827, 8.824, 6.333], [10.199, 4.534, 11.999], [10.284, 13.672, 3.748], [12.0, 7.778, 13.08], [8.01, 14.019, 0.037], [2.459, 0.775, 2.26], [7.932, 1.338, 10.709], [14.871, 12.12, 7.545], [6.237, 6.241, 15.216], [4.691, 13.677, 12.707], [13.972, 12.873, 13.865], [4.3, 13.255, 9.836], [6.656, 7.053, 11.024], [11.853, 10.034, 5.544], [12.061, 1.008, 5.759], [6.474, 12.271, 1.652], [8.748, 9.174, 2.0], [2.193, 9.43, 7.586]]}}, "run_times": ["melt and quench on a learned NEP in LAMMPS, and an anneal on PET-MAD-S 1.6, 6 runs (100 atoms): 767 to 1,042 s each on 4 vCPUs (AMD EPYC, Intel Xeon).", "r²SCAN+rVV10 relaxation in VASP, 6 runs (100 atoms): 1,013 to 2,198 s each on 16 vCPUs (AMD EPYC).", "a step, with no result, 4 runs: 94 to 148 s each on 16 vCPUs (AMD EPYC).", "r²SCAN+rVV10 elastic constants in VASP, 6 runs (100 atoms): 1,262 to 2,021 s each on 16 vCPUs (AMD EPYC).", "HSE06 levels in VASP, 4 runs (100 atoms): 174 to 220 s each on 16 vCPUs (AMD EPYC, Intel Xeon).", "r²SCAN optical spectrum in VASP, 4 runs (100 atoms): 424 to 1,210 s each on 16 vCPUs (AMD EPYC, Intel Xeon)."]}